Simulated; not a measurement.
{"formula": "WNi6Al", "space_group": "P4/mmm", "property": "orbital make-up of the electronic states", "method": {"name": "r²SCAN, with Löwdin's projections of the states", "program": "our DFT code", "known_error": "In our tests on 61 crystals, our DFT code and VASP agreed within 0.05 eV on a centre and 1 point on a share nine times in ten, but another choice of orbitals often changes a share by 10 to 60% of itself, and typically moves a centre by 0.1 eV, or by 0.3 for an early metal's d and 0.7 for a metal's p."}, "notes": ["Our DFT code projects the states on free atoms' orbitals, made orthogonal by Löwdin's method, and our own script averages over energy, so counts and shares are approximate.", "A shell's centre is the mean energy of the middle 80% of its filled states, over all its element's atoms, and its marks are the means around their 10% and 90% points. Its count includes its share of the bonds, so a formally empty shell has one too.", "Energies are from the Fermi level, and states are counted down to −12 eV, or −17 for W 5d and Al 3p. A shell may have gaps between its marks, so its centre is a mean and needn't be a level. Weight in a distant band can pull a mark far out, and the centre too.", "Densities of states are of both spins, and are converged to about 5%, except beside narrow peaks and in dips. Those at the Fermi level are averaged over about 0.1 eV, so beside a steep edge they take in its tail.", "The rest of the states lies in shells that aren't named, such as most elements' outer s, or in no orbital, as between the atoms. Most metals' empty p shells aren't projected on, so their neighbours' counts and shares take in part of that weight.", "These states are calculated without spin–orbit coupling, which would split W 5d."], "values": {"filled_shells": {"W 5d": {"electrons_per_atom": 5.0, "centre_eV": -4.21, "lower_mark_eV": -6.1, "upper_mark_eV": -1.4}, "Ni 3d": {"electrons_per_atom": 8.8, "centre_eV": -2.58, "lower_mark_eV": -4.5, "upper_mark_eV": -1.1}, "Al 3p": {"electrons_per_atom": 2.6, "centre_eV": -4.53, "lower_mark_eV": -7.6, "upper_mark_eV": -1.5}}, "states_at_the_fermi_level_per_eV_per_atom": 0.78, "mean_states_per_eV_per_atom_in_ranges_from_the_fermi_level": {"−1.5 to 0 eV": 0.94, "−0.3 to 0 eV": 0.39, "0 to 0.3 eV": 1.03, "0 to 1.5 eV": 0.75}, "shares_at_the_fermi_level_percent": {"Ni 3d": 58, "W 5d": 28, "Al 3p": 7, "the rest": 6}, "states_at_the_fermi_level_per_eV_per_atom_of_its_element": {"W 5d": 1.77, "Ni 3d": 0.61, "Al 3p": 0.46}}, "structure": {"cell": {"a": 3.566, "c": 7.106}, "sites": [["W", "1a", 0, 0, 0], ["Ni", "1c", 0.5, 0.5, 0], ["Ni", "1d", 0.5, 0.5, 0.5], ["Ni", "4i", 0, 0.5, 0.2494], ["Al", "1b", 0, 0, 0.5]], "relaxed_in": "r²SCAN", "starting_structure": "a calculated one, made by putting other elements into a structure from the Materials Project or the Crystallography Open Database and relaxing it with the learned potential PET-OMat"}, "ground_state": {"method": "r²SCAN", "program": "our DFT code", "energy_above_hull_meV_per_atom": 24, "magnetic_order": "none"}, "notes_on_the_results": {"notes": ["Within 1.5 eV of the Fermi level the density of states, per eV and atom and averaged over about 0.1 eV, is highest (1.93) at −1.30 eV. Within 1.5 eV of the Fermi level it is lowest (0.13) at −0.35 eV."]}, "run_times": {"this_property": ["Our DFT code, r²SCAN single point with density of states (8 atoms, 500 k-points, 3,240-point k-mesh for the density of states): 39 s on 4 vCPUs (AMD EPYC)."]}}